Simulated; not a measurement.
{"formula": "ZrCo6Sn6", "space_group": "P6/mmm", "property": "magnetic ground state among collinear orders", "method": {"name": "r²SCAN", "program": "dft", "known_error": "On metals of V to Ni other than oxides and halides in our tests, it told rightly whether a magnet has a net moment or is an antiferromagnet in 82 of 96, made strong magnets' net moments 14% too large on average, and gave moments to 13 of 22 that have no magnetic order. Its competing phases and elements may have used any of our builds. Put on one zero, their energies agreed within 0.13 meV per atom in nine of ten, but about one magnetic run in fifty ended in another state."}, "notes": ["The moments are spins alone, and a site's is that within a sphere whose radius is about 0.4 of its atom's shortest bond.", "The values with spin–orbit coupling rest on a further run, with no atom moved and the spins started along c. All the others leave it out.", "r²SCAN puts the magnetic metals Cr, Fe and Co too low in energy beside many of their compounds, so one that has been made can seem unstable, most of all where that element is among its competing phases. r²SCAN puts grey tin, the reference for Sn, about 0.1 eV per atom too far below white tin, the metal (against the real difference in Mehl et al., arXiv:2010.07168). So a metal's formation energy can be about 0.1 eV too high for each Sn atom, as our fit to measured intermetallics also finds, with a wide scatter. That changes its energy above the hull only where elemental Sn is a competing phase.", "Plain r²SCAN's moments in the antiferromagnetic metals that we tested were about right where the measured ones are large, but 1 to 2 μB too high where those are about 2 μB or less. Plain r²SCAN also gives moments, small or large, to many metals that have no magnetic order."], "caution": "Some of these results are doubtful; see the notes after them.", "values": {"magnetic_order": "antiferromagnetic", "kind_of_order_is_decided_in_this_method": true, "net_moment_μB_per_formula_unit": 0.0, "site_moments_μB": {"Zr": [0.47, -0.47], "Co": [1.41, -1.41]}, "with_spin_orbit": {"sizes_of_spin_moments_μB": {"Zr": 0.48, "Co": 1.42}}, "without_it_on_the_same_k_points": {"sizes_of_spin_moments_μB": {"Zr": 0.48, "Co": 1.42}}, "list_of_orders": [{"order": "the ground state's order (spins opposed in none of the Co–Co pairs at 2.67 Å, none at 4.24 Å and all at 4.34 Å)", "energy_meV_per_magnetic_atom": -29}, {"order": "spins opposed in none of the Co–Co pairs at 2.67 Å, all at 4.24 Å and all at 4.34 Å (no moment on Zr)", "energy_meV_per_magnetic_atom": -2.4}, {"order": "parallel spins", "energy_meV_per_magnetic_atom": 0}, {"order": "spins opposed in 1/3 of the Co–Co pairs at 2.67 Å, 2/3 at 4.24 Å and 2/3 at 4.34 Å", "energy_meV_per_magnetic_atom": 8.7}]}, "structure": {"cell": {"a": 5.336, "c": 8.6}, "sites": [["Zr", "1a", 0, 0, 0], ["Co", "6i", 0.5, 0, 0.2482], ["Sn", "2c", "1/3", "2/3", 0], ["Sn", "2d", "1/3", "2/3", 0.5], ["Sn", "2e", 0, 0, 0.3326]], "relaxed_in": "r²SCAN", "starting_structure": "a guess, made by putting other elements into another crystal's structure, and relaxing or resizing it with learned potentials"}, "ground_state": {"method": "r²SCAN", "program": "dft", "energy_above_hull_meV_per_atom": 125}, "notes_on_the_results": {"notes": ["By their coarse meshes of k-points, the list's energies can be several meV off.", "Spins are parallel out to 4.27 Å, and opposed in all of the Co–Co pairs at 4.33 Å and in none at 4.62 Å. The spins form (001) layers 4.3 Å apart, two up and two down.", "This is the lowest state found from 19 collinear starts. The list's distances and energies, per Co, are from rougher runs with fewer k-points, on the structure relaxed from parallel spins. With the two compared states relaxed and with the full k-points, this state lies 30 meV per Co below parallel spins. The list leaves out further states, from +11.9 up."]}}